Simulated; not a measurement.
{"formula": "SrLaAgTe2S", "space_group": "Cmcm", "property": "spin–orbit splittings at the band edges", "method": {"name": "r²SCAN with spin–orbit coupling", "program": "dft", "known_error": "In our tests on 11 semiconductors with no atom heavier than tellurium, r²SCAN's split-off energies were typically 5% under the measured ones (in Carrier and Wei, arXiv:cond-mat/0403409), while its gaps are usually too narrow, and its spin splittings have had only one test against measurement (Sakano et al., arXiv:1205.3005)."}, "notes": ["The bands, and so the gap, were made self-consistent with spin–orbit coupling, with no atom moved.", "The crystal has an inversion, which with time reversal keeps every level twofold, so no band's spins are split.", "Coordinates of k are in the reciprocal axes of the conventional cell.", "The remaining notes are on the crystal's structure and ground state.", "r²SCAN+rVV10 puts Cu's and Ag's filled d levels too high, so such a compound's gap is typically 0.6 to 1.1 eV too narrow, and can close.", "With spin–orbit coupling a gap in r²SCAN+rVV10 is usually too narrow, so it needn't be nearer the real one than the gap without."], "caution": "Some of these results are doubtful; see the notes after them.", "structure": {"cell": {"a": 4.44, "b": 14.531, "c": 10.882}, "sites": [["Ag", "4c", 0, 0.4805, 0.25], ["Sr", "4c", 0, 0.7257, 0.25], ["La", "4a", 0, 0, 0], ["Te", "8f", 0, 0.3483, 0.0644], ["S", "4c", 0, 0.0779, 0.25]], "relaxed_in": "r²SCAN+rVV10", "starting_structure": "a calculated one from the Open Quantum Materials Database"}, "values": {"r²SCAN_gap_without_the_coupling_eV": 1.29, "r²SCAN_gap_with_the_coupling_eV": 1.15, "valence_top_at": "Γ", "conduction_bottom_at": "zone-boundary point k = (0, 1, 0)", "valence_spin_splitting_meV": 0, "valence_spin_splitting_coefficient_α_eV_Å": 0, "conduction_spin_splitting_meV": 0, "conduction_spin_splitting_coefficient_α_eV_Å": 0}, "ground_state": {"method": "r²SCAN+rVV10", "program": "dft", "energy_above_hull_meV_per_atom": 58, "magnetic_order": "none"}, "notes_on_the_results": {"notes": ["Without the coupling, the valence edge at Γ has three levels within 166 meV. With it, the second pair of levels there lies 143 meV lower than the first, and the third 325 meV lower. The closest fit to one threefold level has a split-off energy of 226 meV. That doesn't count as a value, since without the coupling another level lies only 90 meV beyond them, and may be among those pairs.", "Without the coupling, the conduction edge isn't a threefold level that lies clear of the other bands, so it gets no split-off energy."]}, "run_times": {"this_property": ["r²SCAN single point, 2 runs (12 atoms): 10 s (45 k-points) and 20 s (120 k-points) on 4 vCPUs (AMD EPYC).", "r²SCAN single point with band energies (12 atoms, 45 k-points, bands at 52 k-points): 12 s on 16 vCPUs (AMD EPYC).", "r²SCAN single point with band energies (12 atoms, 45 k-points, bands at 13 k-points): 17 s on 4 vCPUs (AMD EPYC).", "r²SCAN+SOC single point with band energies (12 atoms, 45 k-points, with a search for the band edges over many further k-points): 24 s on 16 vCPUs (AMD EPYC).", "Together these used 13 vCPU-minutes."]}}